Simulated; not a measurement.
{"formula": "LiVO2(TeO3)", "space_group": "P2_12_12_1", "property": "point defect", "of": {"defect": "Te on Li's site"}, "method": {"name": "HSE06 supercell at one k-point, with the atoms held where r²SCAN left them after a search in PBEsol, and corrected for its size", "program": "VASP 6.6.1, with our DFT code for the band gap and the permittivities, and pydefect 0.10.1 for the correction"}, "notes": ["Charges from +5 to −1 were calculated, in a supercell of 64 atoms whose images lie 9.8 Å apart. There, at one mean-value k-point, away from Γ, VASP relaxed 25 defect structures with PBEsol, and then, with r²SCAN, the best at each charge that the defect held. A relaxation stops, often at its first step in the second functional, once it is predicted to gain under 4 meV more in the first or 8 meV in the second, and that gain is counted. One that runs out of steps may have up to 50 meV left. The size correction (after Kumagai and Oba) uses a static permittivity of 11 to 21 by axis.", "VASP then ran HSE06 on seven of the defect's structures and on the perfect cell, with the atoms held. Those are the states that were stable in r²SCAN or might become so, and the hybrid hasn't tested any other charge. The valence-band top is the perfect cell's highest level, moved by r²SCAN's step from its k-point to the true top, and the gap of 4.0 eV is HSE06's by our DFT code. These values leave out spin–orbit coupling, which hardly changes the ground state's gap.", "Only the nearest neighbours are listed, so longer bonds may be left out.", "In such a compound of V, HSE06's gap may be too wide as well as too narrow, and the levels' depths err with it.", "The remaining notes are on the crystal's structure and ground state.", "In a chromate or an alkali metal's vanadate, the gap in r²SCAN can be too wide, as four were by 15 to 23% in our tests."], "caution": "Some of these results are doubtful; see the notes after them.", "structure": {"cell": {"a": 5.132, "b": 8.331, "c": 9.577}, "sites": [["Li", "4a", 0.037, 0.1195, 0.0262], ["V", "4a", 0.0419, 0.4767, 0.1482], ["Te", "4a", 0.037, 0.1845, 0.6466], ["O", "4a", 0.1589, 0.508, 0.3094], ["O", "4a", 0.1647, 0.0238, 0.5312], ["O", "4a", 0.1843, 0.6758, 0.0811], ["O", "4a", 0.2156, 0.1006, 0.8077], ["O", "4a", 0.2124, 0.3244, 0.0897]], "relaxed_in": "r²SCAN", "starting_structure": "a calculated one from the Materials Project"}, "values": {"host_band_gap_eV": 4.02, "stable_charges": null, "transition_levels": [{"charges": "+5/+3", "above_valence_band_eV": 1.01, "below_conduction_band_eV": 3.01}, {"charges": "+3/+2", "above_valence_band_eV": 1.74, "below_conduction_band_eV": 2.28}, {"charges": "+2/0", "above_valence_band_eV": null, "below_conduction_band_eV": null}]}, "ground_state": {"method": "r²SCAN", "program": "our DFT code", "energy_above_hull_meV_per_atom": 0, "magnetic_order": "none"}, "notes_on_the_results": {"notes": ["The study in r²SCAN has these doubts. The closed shell at a charge of +1 came out unstable beside a stable open one, from whose structure it wasn't started. So a lower form or spin of it may have been missed, and its energy and levels aren't settled. The hybrid ran only on its structures, so a level beside a charge of +1 isn't settled here either.", "As the Fermi level rises through the gap, the defect's charge seems to go from +5 to +3, then +2, then 0. (+5/+3) lies 1.01 eV above the valence-band top and 3.01 eV below the conduction-band bottom. It takes more than one electron at once (negative U), and there the charge +4 lies 0.57 eV higher. (+3/+2) lies 1.74 eV above the valence-band top and 2.28 eV below the conduction-band bottom. (+2/0) isn't settled, and came out 2.88 eV above the valence-band top and 1.14 eV below the conduction-band bottom. It takes more than one electron at once (negative U), and there the charge +1 lies 0.84 eV higher. No negative state was found to be stable in the gap.", "Counting from the valence-band top, the study from r²SCAN's energies, in the same gap, has (+5/+3) at 1.07 eV; (+3/+2) at 2.15 eV; (+2/0) at 2.75 eV; (0/−1) at 4.01 eV. Not all of that study's levels are settled.", "At a charge of +3, it has 5 O at 1.92 to 2.34 Å, where Li had 5 O at 1.94 to 2.29 Å (of which 1 O is now 2.50 Å away), and lies 0.3 Å off the site, and one O atom has moved 1.0 Å towards the defect's site. At a charge of +2, with one unpaired electron and 87% of the atoms' spin on one V, it has 4 O at 1.90 to 2.41 Å, where Li had 5 O at 1.94 to 2.29 Å (of which 2 O are now 2.40 to 2.51 Å away), and lies 0.4 Å off the site, and one O atom has moved 1.0 Å towards the defect's site. At a charge of +5, it has 6 O at 1.89 to 1.99 Å, where Li had 5 O at 1.94 to 2.29 Å, and lies 0.4 Å off the site, and one O atom has moved 1.0 Å towards the defect's site. At a charge of 0, with one unpaired electron and 85% of the atoms' spin on one V, it has 4 O at 2.00 to 2.43 Å, where Li had 5 O at 1.94 to 2.29 Å (of which 1 O is now 2.85 Å away), and lies 0.5 Å off the site.", "At a charge of 0, HSE06 leaves a force of 1.0 eV/Å, net of any in the perfect cell, on an atom, so that state might gain up to some tenths of an eV by relaxing.", "At a charge of +5 the correction for the cell's size is 3.8 eV. It takes the charge as a point, and hasn't been tested here at so high a charge, so what rests on that state is less sure than usual.", "The remaining notes are on the crystal's structure and ground state.", "Learned potentials relaxed some other structures of this formula and put them higher, and DFT didn't calculate them, so one may still be lower."], "on_the_method": {"known_error": "This sort of defect wasn't checked systematically, but donors' levels deeper than 0.1 eV were 0.3 eV from measured ones on average, and anion vacancies' 0.5 eV."}}, "run_times": {"this_property": ["Our DFT code, r²SCAN single point (32 atoms, 24 k-points): 14 s on 4 vCPUs (Intel Xeon).", "Our DFT code, HSE06 single point (32 atoms, 45 k-points): 3.2 min on 16 vCPUs (Intel Xeon).", "Our DFT code, r²SCAN single point with band energies (32 atoms, 54 k-points, bands at 4 k-points): 7 s on 16 vCPUs (AMD EPYC).", "Our DFT code, r²SCAN DFPT Γ-point phonons, permittivity and Born charges with their ground state (32 atoms, 24 k-points, further k-points of its own for the field's response): 2.3 min on 16 vCPUs (Intel Xeon).", "pydefect, finite-size charge corrections, 34 runs: 2 to 5 s each on 4 vCPUs, summing to 96 s.", "Its runs, timed or not, include those on the perfect crystal, and the semilocal search for the defect's structures."]}}